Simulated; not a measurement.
{"formula": "SrLaMgRuO6", "space_group": "Pc", "property": "Bader charges", "method": {"name": "r²SCAN, with Bader's analysis of the density", "program": "our DFT code", "known_error": "In our tests on over 100 crystals, our DFT code's and VASP's mean charges of an element differed by 0.01 e in the median, and by about 0.3 e at most, in perchlorates, where our DFT code's match a calculation with all the electrons."}, "notes": ["A Bader charge is not an oxidation state: in a salt it's usually smaller, and in an alloy it also counts how the atoms share the space.", "Our own script averages the atoms' charges, and gives any maximum of the density on a bond between two like atoms of a non-metal or metalloid to those atoms.", "The remaining notes are on the crystal's structure and ground state.", "r²SCAN can choose the wrong magnetic order, or give one to a crystal that really has none."], "caution": "The crystal's structure or ground state is in some doubt; see the notes after the results.", "values": {"mean_charges_e": {"Sr": 1.62, "La": 2.16, "Mg": 1.76, "Ru": 2.1, "O": -1.27}, "mean_basin_volumes_Å3": {"Sr": 15.4, "La": 17.7, "Mg": 4.4, "Ru": 9.5, "O": 12.6}}, "structure": {"cell": {"a": 5.578, "b": 5.581, "c": 9.638, "beta": 125.26}, "sites": [["Sr", "2a", 0, 0.2258, 0], ["La", "2a", 0.4902, 0.2804, 0.5006], ["Mg", "2a", 0.7459, 0.2472, 0.2502], ["Ru", "2a", 0.2462, 0.2494, 0.75], ["O", "2a", 0.0103, 0.4689, 0.7818], ["O", "2a", 0.0745, 0.0278, 0.2865], ["O", "2a", 0.4304, 0.4816, 0.2159], ["O", "2a", 0.485, 0.0398, 0.713], ["O", "2a", 0.5471, 0.2641, 0.9928], ["O", "2a", 0.9294, 0.2413, 0.5064]], "relaxed_in": "r²SCAN", "starting_structure": "a calculated one from the Materials Project"}, "ground_state": {"method": "r²SCAN", "program": "our DFT code", "energy_above_hull_meV_per_atom": 0, "magnetic_order": "antiferromagnetic"}, "notes_on_the_results": {"notes": ["The remaining notes are on the crystal's structure and ground state.", "Without a U, the gap in r²SCAN of a compound with moments on an open d shell can be several times too narrow.", "The ground state leaves out spin–orbit coupling, which is strong on Ru, and can change or remove the moments, and with them the order and any gap."]}, "run_times": {"this_property": ["Our DFT code, r²SCAN single point with Bader charges (40 atoms, 96 k-points, spin-polarised): 2.2 min on 16 vCPUs (AMD EPYC)."]}}